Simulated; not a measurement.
{"formula": "Pt2ZrIn", "space_group": "Fm-3m", "property": "orbital make-up of the electronic states", "method": {"name": "r²SCAN, with Löwdin's projections of the states", "program": "our DFT code", "known_error": "In our tests on 61 crystals, our DFT code and VASP agreed within 0.05 eV on a centre and 1 point on a share nine times in ten, but another choice of orbitals often changes a share by 10 to 60% of itself, and typically moves a centre by 0.1 eV, or by 0.3 for an early metal's d and 0.7 for a metal's p."}, "notes": ["Our DFT code projects the states on free atoms' orbitals, made orthogonal by Löwdin's method, and our own script averages over energy, so counts and shares are approximate.", "A shell's centre is the mean energy of the middle 80% of its filled states, over all its element's atoms, and its marks are the means around their 10% and 90% points. Its count includes its share of the bonds, so a formally empty shell has one too.", "Energies are from the Fermi level, and states are counted down to −12 eV, or −17 for Zr 4d, In 5s and In 5p. A shell may have gaps between its marks, so its centre is a mean and needn't be a level. Weight in a distant band can pull a mark far out, and the centre too.", "Densities of states are of both spins, and are converged to about 5%, except beside narrow peaks and in dips. Those at the Fermi level are averaged over about 0.1 eV, so beside a steep edge they take in its tail.", "The rest of the states lies in shells that aren't named, such as most elements' outer s, or in no orbital, as between the atoms. Most metals' empty p shells aren't projected on, so their neighbours' counts and shares take in part of that weight.", "These states are calculated without spin–orbit coupling, which would split In 5p and Pt 5d."], "structure": {"cell": {"a": 6.614}, "sites": [["Pt", "8c", 0.25, 0.25, 0.25], ["Zr", "4a", 0, 0, 0], ["In", "4b", 0.5, 0.5, 0.5]], "relaxed_in": "r²SCAN", "starting_structure": "a calculated one from the Materials Project"}, "values": {"filled_shells": {"Pt 5d": {"electrons_per_atom": 9.0, "centre_eV": -3.64, "lower_mark_eV": -5.2, "upper_mark_eV": -1.8}, "Zr 4d": {"electrons_per_atom": 2.9, "centre_eV": -3.32, "lower_mark_eV": -6.1, "upper_mark_eV": -0.5}, "In 5s": {"electrons_per_atom": 1.2, "centre_eV": -6.82, "lower_mark_eV": -8.8, "upper_mark_eV": -1.7}, "In 5p": {"electrons_per_atom": 2.3, "centre_eV": -3.96, "lower_mark_eV": -6.5, "upper_mark_eV": -0.7}}, "states_at_the_fermi_level_per_eV_per_atom": 0.52, "mean_states_per_eV_per_atom_in_ranges_from_the_fermi_level": {"−1.5 to 0 eV": 0.52, "−0.3 to 0 eV": 0.5, "0 to 0.3 eV": 0.58, "0 to 1.5 eV": 0.44}, "shares_at_the_fermi_level_percent": {"Zr 4d": 37, "Pt 5d": 33, "In 5p": 18, "In 5s": 2, "the rest": 10}, "states_at_the_fermi_level_per_eV_per_atom_of_its_element": {"Pt 5d": 0.35, "Zr 4d": 0.76, "In 5s": 0.049, "In 5p": 0.37}}, "ground_state": {"method": "r²SCAN", "program": "our DFT code", "energy_above_hull_meV_per_atom": 58, "magnetic_order": "none"}, "notes_on_the_results": {"notes": ["Within 1.5 eV of the Fermi level the density of states, per eV and atom and averaged over about 0.1 eV, is highest (1.01) at −1.10 eV. It stays above half of that from −1.23 to −0.58 eV. Within 1.5 eV of the Fermi level it is lowest (0.10) at −1.40 eV."]}, "run_times": {"this_property": ["Our DFT code, r²SCAN single point with density of states (4 atoms, 9×9×9 k-mesh, 17×17×17 k-mesh for the density of states): 8 s on 4 vCPUs (AMD EPYC)."]}}